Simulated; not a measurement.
{"formula": "Ba3Sr4O7", "space_group": "Immm", "property": "point defect", "of": {"defect": "interstitial Sr"}, "method": {"name": "HSE06 supercell at one k-point, with the atoms held where r²SCAN left them after a search in PBEsol, and corrected for its size", "program": "VASP 6.6.1, with our DFT code for the band gap and the permittivities, and pydefect 0.10.1 for the correction", "known_error": "This sort of defect wasn't checked systematically, but donors' levels deeper than 0.1 eV were 0.3 eV from measured ones on average, and anion vacancies' 0.5 eV."}, "notes": ["Charges from +2 to 0 were calculated, in a supercell of 84 atoms whose images lie 11.3 Å apart. There, at one mean-value k-point, away from Γ, VASP relaxed seven defect structures with PBEsol, and then, with r²SCAN, the best at each charge that the defect held. A relaxation stops, often at its first step in the second functional, once it is predicted to gain under 4 meV more in the first or 8 meV in the second, and that gain is counted. One that runs out of steps may have up to 50 meV left. The size correction (after Kumagai and Oba) uses a static permittivity of 28 to 43 by axis.", "Only its likeliest places were calculated, so a lower one may have been missed. Only the nearest neighbours are listed, so longer bonds may be left out.", "The remaining notes are on the crystal's structure and ground state.", "The gap in r²SCAN is typically 20 to 30% too narrow, by our tests."], "caution": "Some of these results are doubtful; see the notes after them.", "structure": {"cell": {"a": 3.763, "b": 5.336, "c": 26.466}, "sites": [["Ba", "2a", 0, 0, 0], ["Ba", "4i", 0, 0, 0.1451], ["Sr", "4i", 0, 0, 0.2852], ["Sr", "4i", 0, 0, 0.4282], ["O", "2d", 0.5, 0, 0.5], ["O", "4j", 0.5, 0, 0.0735], ["O", "4j", 0.5, 0, 0.2221], ["O", "4j", 0.5, 0, 0.3597]], "relaxed_in": "r²SCAN", "starting_structure": "a calculated one from the Materials Project"}, "values": {"host_band_gap_eV": 3.86, "stable_charges": null, "transition_levels": [{"charges": "+2/0", "above_valence_band_eV": null, "below_conduction_band_eV": null}]}, "ground_state": {"method": "r²SCAN", "program": "our DFT code", "energy_above_hull_meV_per_atom": 36, "magnetic_order": "none"}, "notes_on_the_results": {"notes": ["VASP then ran HSE06 on four of the defect's structures and on the perfect cell, with the atoms held. Those are the states that were stable in r²SCAN or might become so, and the hybrid hasn't tested any other charge. The valence-band top is the perfect cell's highest level, moved by r²SCAN's step from its k-point to the true top, and the gap of 3.9 eV is HSE06's by our DFT code.", "A carrier is widely spread in the hybrid. In so small a cell its exchange with itself and the size correction then make its level too deep, so that isn't settled.", "As the Fermi level rises through the gap, the defect's charge seems to go from +2 to 0. (+2/0) isn't settled, and came out 3.74 eV above the valence-band top and 0.12 eV below the conduction-band bottom. It takes more than one electron at once, but there the charge +1 lies 0.05 eV higher, so near that a negative U isn't shown. No negative state was found to be stable in the gap.", "Counting from the valence-band top, the study from r²SCAN's energies, in the same gap, has (+2/+1) shallow, about 0.021 eV from the conduction-band bottom by a hydrogen-like model; (+1/0) shallow, under 0.01 eV from the conduction-band bottom by a hydrogen-like model.", "At a charge of +2, it has 4 O at 2.29 to 2.34 Å. At a charge of 0, it has 4 O at 2.34 Å and 2 Sr at 2.78 Å.", "At a charge of 0 a carrier has a wide orbital, which in so small a cell gains up to 0.08 eV too much by exchange with itself, so it may be bound that much less.", "No run was made at a negative charge, since the search stops where PBEsol shows no level of the defect's own for more electrons, so such a state isn't ruled out.", "These further numbers aren't settled. Another state at a charge of +1 isn't counted, since some of the charge is in a band. If it is counted, then by HSE06's own states, at +2, +1 and 0, (+2/+1) lies 0.19 eV below the conduction-band bottom, and (+1/0) lies 0.04 eV below the conduction-band bottom. The energy of so spread an electron depends on the cell. At its one k-point, the perfect crystal's lowest empty level lies 0.10 eV above the conduction-band bottom, and the electron gains up to 0.08 eV by exchange with itself.", "HSE06 often makes so wide a gap too narrow, by a few tenths of an eV or, in the widest, by over 2 eV, so levels may lie further from one edge or both than is given, and one just inside the true gap may be missed."]}, "run_times": {"this_property": ["Our DFT code, r²SCAN single point (14 atoms, 48 k-points): 7 s on 4 vCPUs (Intel Xeon 6975P-C).", "Our DFT code, HSE06 single point with band energies (14 atoms, 49 k-points, bands at 3 k-points): 86 s on 16 vCPUs (AMD EPYC).", "Our DFT code, r²SCAN single point with band energies (14 atoms, 120 k-points, bands at 4 k-points): 12 s on 4 vCPUs (Intel Xeon 6975P-C).", "Our DFT code, r²SCAN DFPT Γ-point phonons, permittivity and Born charges with their ground state (14 atoms, 49 k-points, further k-points of its own for the field's response): 91 s on 4 vCPUs (Intel Xeon 6975P-C).", "pydefect, finite-size charge corrections, 10 runs: 3 to 4 s each on 4 vCPUs (AMD EPYC), summing to 37 s.", "Its runs, timed or not, include those on the perfect crystal, and the semilocal search for the defect's structures."]}}